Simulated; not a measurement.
{"formula": "C8H12CdN10O2", "space_group": "Cc", "property": "relaxed structure and formation energy", "method": {"name": "r²SCAN+rVV10", "program": "dft", "known_error": "On molecular and organic crystals with hydrogen in our tests, none with a Hubbard U, it put 14 formation energies 0.1 eV per atom below their measured enthalpies, and made volumes 5% too small, on average. Its competing phases and elements may have used any of our builds. Put on one zero, their energies agreed within 0.13 meV per atom in nine of ten, but about one magnetic run in fifty ended in another state."}, "notes": ["The hull is built from a list of measured and predicted phases of these elements, in the same method. Most of those were relaxed by a learned potential and then loosely by DFT, which in a few left the potential's cell as it was.", "The formation energy leaves out zero-point energy, which matters with so much hydrogen, and in our tests those of compounds rich in N–H bonds lay 0.06 to 0.19 eV per atom below their measured enthalpies.", "An organic compound can lie far above the hull and still keep, since its bonds change only over high barriers.", "The groups are judged by their atoms' distances, and leave out bonds to metals.", "A label such as C1 counts that element's sites, in the structure's order.", "The formation energy is relative to hcp Cd, graphite, O₂ molecules, N₂ molecules and H₂ molecules.", "Our list of phases has no other structure of this formula, so none was compared.", "The gap in r²SCAN+rVV10 is typically 20 to 30% too narrow, by our tests."], "caution": "Some of these results are doubtful; see the notes after them.", "values": {"formation_energy_eV_per_atom": -0.166, "energy_above_hull_meV_per_atom": 193, "cohesive_energy_eV_per_atom": 4.55, "band_gap_eV": 4.68, "gap_is_direct": false, "least_direct_gap_eV": 4.75, "density_g_per_cm3": 1.97, "volume_Å3_per_atom": 10.03, "magnetic_order": "none", "covalent_groups_of_non_metals_per_formula_unit": {"C4H6N5O": 2}, "dimensions_of_bonding": 3, "is_polar": true, "nearest_neighbours_Å": {"N–H": 1.04, "C–H": 1.09, "C–O": 1.23, "N–N": 1.29, "C–N": 1.33, "Cd–N": 2.24}, "neighbours": {"Cd": "4 N at 2.24 to 2.36 Å and 2 O at 2.38 and 2.39 Å [CdN₄O₂ octahedron, angles 76 to 105°]", "C1 and C5": "3 N at 1.33 to 1.37 Å", "C2 and C8": "3 H at 1.09 Å and 1 C at 1.53 Å", "C3 and C6": "2 H at 1.09 to 1.10 Å (108 to 109° apart) and 2 C at 1.50 to 1.53 Å (C–C–C 109 to 112°)", "C4 and C7": "1 O at 1.23 Å, 1 N at 1.36 Å and 1 C at 1.50 Å", "O1 and O2": "1 C at 1.23 Å and 1 Cd at 2.38 to 2.39 Å (C–O–Cd 128 to 130°)", "N1, N2, N5 and N9": "1 C at 1.33 to 1.34 Å, 1 N at 1.34 to 1.35 Å (C–N–N 105 to 106°) and 1 Cd at 2.24 to 2.36 Å", "N3, N4, N6 and N8": "2 N at 1.29 to 1.35 Å (109 to 110° apart)", "N7 and N10": "1 H at 1.04 Å and 2 C at 1.36 to 1.37 Å (C–N–C 127°)", "H1, H2, H3, H4, H5, H6, H7, H10, H11 and H12": "1 C at 1.09 to 1.10 Å", "H8 and H9": "1 N at 1.04 Å, facing 1 N at 1.81 Å (N–H···N 168 to 176°)"}, "lowest_mixture_of_other_formulas": [{"formula": "C3H6N6", "space_group": "P2_1/c", "share_of_atoms": 0.682, "formation_energy_eV_per_atom": -0.23}, {"formula": "NH4CH2O2N", "space_group": "Ibam", "share_of_atoms": 0.167, "formation_energy_eV_per_atom": -0.731, "structure_is_from": "the Materials Project"}, {"formula": "C", "share_of_atoms": 0.091}, {"formula": "CdO", "space_group": "Fm-3m", "share_of_atoms": 0.061, "formation_energy_eV_per_atom": -1.313, "structure_is_from": "the Materials Project"}], "energy_above_that_mixture_meV_per_atom": 193}, "structure": {"cell": {"a": 9.07, "b": 18.786, "c": 8.428, "beta": 112.75}, "sites": [["Cd", "4a", -0.0017, 0.1322, -0.0008], ["C", "4a", 0.004, 0.016, 0.698], ["C", "4a", 0.0082, 0.4379, 0.8308], ["C", "4a", 0.1598, 0.4375, 0.7918], ["C", "4a", 0.2819, 0.4856, 0.9174], ["C", "4a", 0.2849, 0.2345, 0.2862], ["C", "4a", 0.3125, 0.1751, 0.7201], ["C", "4a", 0.3298, 0.226, 0.5908], ["C", "4a", 0.4639, 0.1717, 0.8841], ["O", "4a", 0.2794, 0.4494, 0.3948], ["O", "4a", 0.3755, 0.2878, 0.6294], ["N", "4a", 0.0501, 0.0518, 0.2111], ["N", "4a", 0.0896, 0.0517, 0.8418], ["N", "4a", 0.1693, 0.057, 0.3674], ["N", "4a", 0.1927, 0.0037, 0.9452], ["N", "4a", 0.2082, 0.2095, 0.1264], ["N", "4a", 0.2292, 0.2587, 0.0212], ["N", "4a", 0.2892, 0.1985, 0.4297], ["N", "4a", 0.3156, 0.3099, 0.1131], ["N", "4a", 0.3533, 0.2966, 0.2813], ["N", "4a", 0.388, 0.4522, 0.0589], ["H", "4a", -0.0037, 0.2753, 0.4395], ["H", "4a", 0.0641, 0.3508, 0.3596], ["H", "4a", 0.0322, 0.4162, 0.9587], ["H", "4a", 0.1335, 0.4588, 0.6631], ["H", "4a", 0.2063, 0.3835, 0.7978], ["H", "4a", 0.2142, 0.1956, 0.752], ["H", "4a", 0.2785, 0.1224, 0.6636], ["H", "4a", 0.2497, 0.1462, 0.4113], ["H", "4a", 0.3706, 0.3982, 0.0701], ["H", "4a", 0.4423, 0.138, 0.9783], ["H", "4a", 0.4151, 0.094, 0.236], ["H", "4a", 0.4618, 0.0082, 0.3244]], "relaxed_in": "r²SCAN+rVV10", "before_relaxation": {"source": "a measured one from the Crystallography Open Database", "space_group": "Cc", "cell": {"a": 9.493, "b": 18.587, "c": 8.911, "beta": 115.98}, "sites": [["Cd", "4a", 0, 0.13, 0], ["C", "4a", 0.0023, 0.0176, 0.7006], ["C", "4a", 0.0229, 0.4297, 0.8201], ["C", "4a", 0.162, 0.4321, 0.7966], ["C", "4a", 0.2814, 0.4823, 0.9209], ["C", "4a", 0.2829, 0.2349, 0.2927], ["C", "4a", 0.2966, 0.184, 0.7056], ["C", "4a", 0.3198, 0.2317, 0.581], ["C", "4a", 0.444, 0.1616, 0.8425], ["O", "4a", 0.283, 0.4533, 0.3949], ["O", "4a", 0.3732, 0.2931, 0.6181], ["N", "4a", 0.0527, 0.0492, 0.2056], ["N", "4a", 0.079, 0.0514, 0.8459], ["N", "4a", 0.1682, 0.0566, 0.3638], ["N", "4a", 0.1845, 0.0021, 0.9452], ["N", "4a", 0.2083, 0.2066, 0.1394], ["N", "4a", 0.2387, 0.253, 0.0393], ["N", "4a", 0.2804, 0.2012, 0.4305], ["N", "4a", 0.3275, 0.3042, 0.1293], ["N", "4a", 0.3582, 0.2939, 0.2912], ["N", "4a", 0.3858, 0.4492, 0.064], ["H", "4a", 0.0008, 0.2967, 0.402], ["H", "4a", 0.0053, 0.3642, 0.2988], ["H", "4a", 0.0482, 0.4139, 0.9315], ["H", "4a", 0.1365, 0.4483, 0.6842], ["H", "4a", 0.2062, 0.3841, 0.8098], ["H", "4a", 0.2348, 0.2097, 0.7507], ["H", "4a", 0.2381, 0.1416, 0.6485], ["H", "4a", 0.251, 0.157, 0.4189], ["H", "4a", 0.3779, 0.4033, 0.0692], ["H", "4a", 0.4228, 0.131, 0.9171], ["H", "4a", 0.4497, 0.1032, 0.2414], ["H", "4a", 0.4771, 0.0232, 0.3031]]}}, "measured": ["Measured at an unlisted temperature: a = 9.493 Å, b = 18.587 Å, c = 8.911 Å and β = 115.98° (Liao et al., CrystEngComm, 2013; COD 7210105). The relaxed volume is 6.3% smaller. In the measured cell, the relaxed fractional coordinates put the farthest atom 0.60 Å from its measured place."], "notes_on_the_results": {"notes": ["DFT reaches this structure both by itself and after a learned potential has taken the relaxation's first steps. No distortion of lower symmetry was looked for, except any that an order of spins or orbitals brings, so the crystal may be unstable against one.", "Its volume ends 6% smaller than in the measured structure from which it began.", "No moments survive from a start with parallel spins.", "The band gap is indirect, from a point near k = (0.22, 0, −0.36) to the zone-boundary point k = (0.5, 0.5, 0). The least direct gap lies at a point near k = (0.44, 0, −0.06). Here k is in the reciprocal axes of the conventional cell."]}, "run_times": {"relaxation_and_ground_state": ["The learned potential PET-MAD, first guess at the structure, which DFT may not use (66 atoms): 66 s on 4 vCPUs (AMD EPYC).", "r²SCAN+rVV10 single point, 3 runs (66 atoms): from 20 s (20 k-points, spin-polarised) to 28 s (60 k-points) on 16 vCPUs (AMD EPYC), summing to 75 s.", "r²SCAN+rVV10 relaxation, 4 runs (66 atoms): from 12 s (12 k-points, 2 steps) to 42 s (20 k-points, 11 steps) on 16 vCPUs (AMD EPYC), summing to 1.7 min.", "r²SCAN+rVV10 single point with band energies, 2 runs (66 atoms, 20 k-points): 52 s (bands at 44 k-points) and 56 s (bands at 65 k-points) on 16 vCPUs (AMD EPYC).", "Together these used 81 vCPU-minutes."]}}